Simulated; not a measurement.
{"material": "amorphous Sc₀.₈Ti₀.₂O₁.₆ on monolayer MoTe₂", "family": "amorphous insulators on monolayer channels", "design": {"channel": "MoTe2", "host": "Sc", "guest": "Ti", "share": 0.2, "nitrogen": 0}, "what": "one cell of amorphous Sc₀.₈Ti₀.₂O₁.₆", "formula": "Sc32Ti8O64", "method": "Quenched from the melt with the learned potential PET-MAD, which also gave the vibrations, and relaxed with its cell in r²SCAN (our DFT code). The gap with vibrations is from one snapshot, so its difference from the gap at rest is noisy. A gap is at Γ. It passes over one filled level for every 20 anions, and up to as many empty ones that are spread over fewer than ten atoms. The optical permittivity is from r²SCAN in VASP.", "check_against_measurements": {"summary": "This method failed its check, against 20 barriers for holes by photoemission on MoS₂ and WS₂ of one or more layers. A change of insulator was 1.31 eV off (root mean square), where 0.5 was allowed and predicting no change gives 1.28. The values were 1.0 eV off, and the worst, one each of TiO₂ and ZnO, 2.5 eV. Three changes of channel on silica were 0.95 eV off, against 0.57. Six conduction edges by internal photoemission were from 0.4 eV too low to 1.4 eV too high. These figures are from before hydrogen was tethered to the anions in the melt. The channel's gap, which the barrier for electrons subtracts, is unchecked, as are the density, the permittivity and the bonds.", "properties": {}}, "caveats": ["By our own rule, a cell is partly crystallised if its cations' strongest Bragg peak is over half a perfect crystal's. Glassy ones have 0.15 to 0.4 of it, and some lie between.", "The hybrid's gaps of these glasses can miss those of real films by about 2 eV either way. Silica's is 9.9 eV against a measured 8.9 (Afanas'ev and Stesmans, 2000)."], "quench_ps": 13.8, "partly_crystallised": false, "density_g_cm3": 3.583, "optical_permittivity_zz": 4.153, "gap_ev": {"r2scan": 3.95, "hse06": 5.202, "dielectric_dependent_pbe0": 5.881, "dielectric_dependent_pbe0_with_vibrations": 5.617}, "cations": {"Sc": {"anions_around": 5.844, "median_bond_angstrom": 2.112}, "Ti": {"anions_around": 5.375, "median_bond_angstrom": 1.908}}, "largest_force_left_ev_angstrom": 0.026, "structure_from_learned_potential": {"lattice_angstrom": [[11.01, 0.0, 0.0], [0.0, 11.01, 0.0], [0.0, 0.0, 11.01]], "sites_fractional": [["O", 0.8623, 0.1611, 0.2467], ["Sc", 0.7839, 0.1276, 0.4209], ["Sc", 0.3503, 0.0273, 0.7756], ["O", 0.3191, 0.6565, 0.2254], ["Sc", 0.6014, 0.8708, 0.9406], ["O", 0.578, 0.5294, 0.7795], ["O", 0.6654, 0.2785, 0.3625], ["Sc", 0.2372, 0.504, 0.1635], ["O", 0.5403, 0.7157, 0.6229], ["O", 0.3776, 0.1623, 0.1131], ["Sc", 0.2205, 0.1796, 0.4966], ["O", 0.1186, 0.1693, 0.3311], ["O", 0.0131, 0.6438, 0.8119], ["O", 0.5268, 0.3181, 0.6625], ["Ti", 0.0248, 0.9877, 0.5868], ["Sc", 0.0579, 0.0307, 0.8874], ["O", 0.4581, 0.9843, 0.6407], ["O", 0.4092, 0.3854, 0.2164], ["Sc", 0.6097, 0.8974, 0.6076], ["O", 0.2717, 0.6738, 0.8372], ["O", 0.3898, 0.5273, 0.0339], ["Sc", 0.2551, 0.7694, 0.3498], ["O", 0.1067, 0.6623, 0.4088], ["Ti", 0.4016, 0.3031, 0.7694], ["O", 0.7039, 0.9467, 0.2502], ["O", 0.4174, 0.8226, 0.3976], ["O", 0.3213, 0.4432, 0.7858], ["O", 0.6342, 0.4899, 0.1293], ["O", 0.3923, 0.2067, 0.4357], ["O", 0.1102, 0.209, 0.8942], ["Sc", 0.7579, 0.3274, 0.1991], ["Sc", 0.5265, 0.1435, 0.9757], ["Sc", 0.8721, 0.8135, 0.7919], ["O", 0.6076, 0.1602, 0.8134], ["O", 0.6476, 0.8286, 0.4403], ["O", 0.8862, 0.6918, 0.4145], ["O", 0.4741, 0.8558, 0.1386], ["Sc", 0.7711, 0.4096, 0.4703], ["O", 0.7997, 0.6769, 0.6842], ["Sc", 0.4291, 0.5868, 0.8643], ["Ti", 0.544, 0.8946, 0.2982], ["O", 0.1576, 0.6075, 0.6166], ["O", 0.6959, 0.8998, 0.7784], ["O", 0.5111, 0.3442, 0.9181], ["O", 0.8079, 0.7663, 0.9601], ["Sc", 0.9984, 0.3097, 0.6219], ["Sc", 0.0301, 0.3026, 0.2404], ["O", 0.6018, 0.251, 0.1213], ["Ti", 0.5058, 0.3993, 0.0831], ["Sc", 0.7732, 0.7803, 0.303], ["Sc", 0.5144, 0.6704, 0.4411], ["O", 0.8307, 0.25, 0.7961], ["Sc", 0.4768, 0.6727, 0.1386], ["Sc", 0.6666, 0.3468, 0.7934], ["O", 0.4473, 0.9689, 0.9254], ["Sc", 0.0628, 0.9977, 0.3176], ["O", 0.5999, 0.7036, 0.2654], ["O", 0.3322, 0.1848, 0.6652], ["Sc", 0.9475, 0.2915, 0.9286], ["Ti", 0.654, 0.5936, 0.6482], ["O", 0.658, 0.0658, 0.5347], ["O", 0.1675, 0.3572, 0.541], ["O", 0.8441, 0.6578, 0.1697], ["O", 0.073, 0.1462, 0.6165], ["Sc", 0.975, 0.7592, 0.0673], ["Sc", 0.3379, 0.9832, 0.1397], ["O", 0.7923, 0.4733, 0.91], ["O", 0.0829, 0.6198, 0.1312], ["Sc", 0.5025, 0.1564, 0.5714], ["O", 0.1857, 0.958, 0.7613], ["O", 0.0352, 0.8488, 0.9172], ["Sc", 0.8849, 0.5228, 0.7628], ["Sc", 0.4788, 0.2221, 0.2785], ["Ti", 0.9895, 0.6652, 0.5418], ["Sc", 0.772, 0.0793, 0.8329], ["Sc", 0.8211, 0.0282, 0.1281], ["Sc", 0.9783, 0.5783, 0.2801], ["O", 0.2077, 0.9064, 0.2452], ["O", 0.3449, 0.5689, 0.4535], ["O", 0.1297, 0.4529, 0.3122], ["O", 0.6793, 0.0234, 0.0025], ["Sc", 0.1601, 0.5266, 0.7766], ["O", 0.9414, 0.8965, 0.19], ["O", 0.9052, 0.0994, 0.9742], ["Sc", 0.7355, 0.6054, 0.0199], ["O", 0.4663, 0.0361, 0.2833], ["O", 0.1842, 0.0439, 0.0399], ["O", 0.8648, 0.2573, 0.5136], ["O", 0.1552, 0.9695, 0.4811], ["Sc", 0.1426, 0.7832, 0.7789], ["O", 0.7527, 0.4384, 0.6576], ["O", 0.9234, 0.9935, 0.7477], ["O", 0.9116, 0.3387, 0.0976], ["O", 0.3514, 0.1846, 0.8883], ["Ti", 0.2302, 0.2005, 0.0145], ["O", 0.5634, 0.6895, 0.9709], ["O", 0.875, 0.4256, 0.3139], ["Ti", 0.1986, 0.5126, 0.4741], ["O", 0.9223, 0.9966, 0.4569], ["O", 0.9509, 0.5034, 0.5618], ["O", 0.011, 0.8102, 0.6348], ["O", 0.1678, 0.329, 0.1049], ["O", 0.0239, 0.4021, 0.7847], ["O", 0.6407, 0.5449, 0.4853]]}, "structure_after_r2scan": {"lattice_angstrom": [[10.714, 0.131, -0.385], [0.131, 11.136, -0.371], [-0.385, -0.371, 11.081]], "sites_fractional": [["O", 0.8934, 0.1425, 0.2633], ["Sc", 0.7829, 0.1207, 0.4251], ["Sc", 0.3451, 0.02, 0.7511], ["O", 0.3079, 0.6731, 0.2233], ["Sc", 0.6082, 0.8526, 0.9096], ["O", 0.5779, 0.538, 0.771], ["O", 0.675, 0.2759, 0.3605], ["Sc", 0.2452, 0.5111, 0.1636], ["O", 0.547, 0.7237, 0.6013], ["O", 0.3692, 0.17, 0.1253], ["Sc", 0.2244, 0.2313, 0.5034], ["O", 0.1496, 0.1561, 0.3265], ["O", 0.0279, 0.6324, 0.7947], ["O", 0.5384, 0.2993, 0.6741], ["Ti", 0.0428, 0.9728, 0.5923], ["Sc", 0.0532, 0.0176, 0.8957], ["O", 0.4583, 0.9866, 0.6204], ["O", 0.4135, 0.4005, 0.2175], ["Sc", 0.6163, 0.8998, 0.5969], ["O", 0.2819, 0.6498, 0.8227], ["O", 0.3905, 0.5379, 0.0465], ["Sc", 0.2448, 0.7845, 0.3633], ["O", 0.1056, 0.6557, 0.3928], ["Ti", 0.4203, 0.2822, 0.7831], ["O", 0.6976, 0.9734, 0.2678], ["O", 0.4204, 0.8364, 0.3942], ["O", 0.3176, 0.4129, 0.7946], ["O", 0.662, 0.4766, 0.1345], ["O", 0.3909, 0.2579, 0.4412], ["O", 0.0911, 0.1976, 0.8831], ["Sc", 0.758, 0.3232, 0.2034], ["Sc", 0.5114, 0.1079, 0.9944], ["Sc", 0.8744, 0.8035, 0.7938], ["O", 0.594, 0.171, 0.8526], ["O", 0.6561, 0.832, 0.4307], ["O", 0.8836, 0.6927, 0.3984], ["O", 0.4338, 0.904, 0.1545], ["Sc", 0.794, 0.4068, 0.4798], ["O", 0.7844, 0.6713, 0.6967], ["Sc", 0.4307, 0.5568, 0.871], ["Ti", 0.5358, 0.9175, 0.3063], ["O", 0.1658, 0.6356, 0.6028], ["O", 0.7104, 0.9069, 0.7704], ["O", 0.5235, 0.3839, 0.9195], ["O", 0.8058, 0.7535, 0.9507], ["Sc", 0.968, 0.2198, 0.6922], ["Sc", 0.0387, 0.2892, 0.2407], ["O", 0.593, 0.2504, 0.1209], ["Ti", 0.5143, 0.4089, 0.0889], ["Sc", 0.7757, 0.7947, 0.293], ["Sc", 0.5284, 0.6777, 0.4143], ["O", 0.8334, 0.2483, 0.8234], ["Sc", 0.4414, 0.7201, 0.1217], ["Sc", 0.6752, 0.3592, 0.8017], ["O", 0.452, 0.9479, 0.8845], ["Sc", 0.0415, 0.0003, 0.3286], ["O", 0.5886, 0.7287, 0.2385], ["O", 0.3369, 0.1824, 0.6588], ["Sc", 0.9672, 0.3366, 0.9448], ["Ti", 0.6433, 0.591, 0.6377], ["O", 0.6647, 0.0689, 0.5428], ["O", 0.1939, 0.4019, 0.5594], ["O", 0.8401, 0.661, 0.1614], ["O", 0.0996, 0.1311, 0.5943], ["Sc", 0.975, 0.754, 0.0663], ["Sc", 0.2964, 0.0271, 0.204], ["O", 0.8184, 0.4773, 0.9116], ["O", 0.0721, 0.6045, 0.123], ["Sc", 0.4975, 0.152, 0.5543], ["O", 0.1772, 0.9444, 0.7509], ["O", 0.0392, 0.8359, 0.9151], ["Sc", 0.8918, 0.5214, 0.7498], ["Sc", 0.482, 0.2475, 0.2882], ["Ti", 0.9938, 0.673, 0.5317], ["Sc", 0.7641, 0.0807, 0.8448], ["Sc", 0.8149, 0.0219, 0.1342], ["Sc", 0.9731, 0.5713, 0.2703], ["O", 0.1781, 0.9041, 0.2472], ["O", 0.3588, 0.5907, 0.4422], ["O", 0.1463, 0.4432, 0.3076], ["O", 0.6645, 0.9976, 0.0107], ["Sc", 0.1657, 0.5003, 0.7256], ["O", 0.923, 0.8859, 0.1974], ["O", 0.8937, 0.046, 0.9773], ["Sc", 0.7282, 0.6045, 0.0178], ["O", 0.4605, 0.0655, 0.3333], ["O", 0.1703, 0.0594, 0.0529], ["O", 0.8726, 0.2489, 0.5334], ["O", 0.144, 0.9071, 0.4785], ["Sc", 0.1515, 0.7625, 0.7728], ["O", 0.7494, 0.4314, 0.657], ["O", 0.9323, 0.0357, 0.7356], ["O", 0.9034, 0.3029, 0.0996], ["O", 0.3498, 0.173, 0.8914], ["Ti", 0.2254, 0.2016, 0.0083], ["O", 0.5548, 0.6933, 0.9742], ["O", 0.8931, 0.4121, 0.3159], ["Ti", 0.2146, 0.5292, 0.4596], ["O", 0.9198, 0.9917, 0.4644], ["O", 0.9435, 0.5256, 0.5597], ["O", 0.9877, 0.81, 0.6424], ["O", 0.1496, 0.3361, 0.0821], ["O", 0.0258, 0.3891, 0.7703], ["O", 0.6482, 0.5416, 0.4711]]}, "run_times": ["r²SCAN and HSE06 on the channel in our DFT code, 2 runs (3 to 12 atoms): 17 to 235 s each on 16 vCPUs (AMD EPYC, Intel Xeon).", "melt, quench and vibrations of the glass with PET-MAD, 6 runs (104 atoms): 1,713 to 5,032 s each on 4 vCPUs (AMD EPYC).", "r²SCAN relaxation of the glass in our DFT code, 6 runs (104 atoms): 136 to 363 s each on 16 vCPUs (AMD EPYC).", "levels of the glass in our DFT code, once with HSE06 and twice with dielectric-dependent PBE0, 6 runs (104 atoms): 237 to 515 s each on 16 vCPUs (AMD EPYC, Intel Xeon).", "melt and quench of the film with PET-MAD, 16 runs (155 atoms): 1,728 to 3,609 s each on 4 vCPUs (AMD EPYC).", "relaxation of the sheet on the film with PET-MAD and D3, 16 runs (191 atoms): 370 to 751 s each on 4 vCPUs (AMD EPYC, Intel Xeon).", "r²SCAN+rVV10 relaxation of the stack in our DFT code, 16 runs (191 atoms): 115 to 387 s each on 16 vCPUs (AMD EPYC, Intel Xeon)."]}